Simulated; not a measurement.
{"material": "amorphous Si oxynitride with 51% N", "nominal_atomic_percent": {"N": 31.34, "O": 30.11, "Si": 38.56}, "how_its_cells_were_made": "The learned potential PET-MAD-S 1.6 cooled 6 melts of about 98 atoms (starting temperature 3900 to 4500 K) at 85 to 99 K/ps, with its pressure corrected to DFT's, to 45% of their starting temperature, and then to 300 K in a few ps. VASP, in r²SCAN+rVV10 without spin, then relaxed each glass's atoms and volume at 0 K. Springs kept the hot anions from pairing. So fast a quench leaves more disorder than a real glass has, and the composition may really crystallise or unmix.", "cell": "Number 4 of 6. One cell's values scatter about the glass's.", "atoms_in_the_cell": {"N": 30, "O": 29, "Si": 37}, "structure": {"method": "A learned potential's quench, last relaxed in r²SCAN+rVV10 by our DFT code.", "cubic_cell_side_angstrom": 10.528, "positions_angstrom": {"N": [[5.71, 3.37, 5.38], [7.41, 2.04, 3.3], [0.75, 2.53, 8.12], [1.96, 10.5, 4.3], [7.75, 7.49, 7.56], [6.26, 4.71, 3.4], [8.7, 8.55, 4.9], [8.6, 4.69, 1.58], [10.44, 7.3, 8.18], [8.49, 8.72, 10.35], [9.65, 0.8, 9.47], [7.53, 10.25, 6.91], [9.27, 4.93, 7.24], [1.8, 0.26, 9.29], [6.31, 8.52, 4.99], [0.89, 3.81, 5.59], [3.45, 6.58, 1.12], [3.21, 2.55, 6.76], [8.35, 1.04, 0.92], [8.75, 5.98, 9.56], [4.94, 9.85, 8.45], [3.29, 8.61, 9.75], [10.27, 3.23, 0.2], [7.56, 9.6, 2.45], [7.46, 7.18, 2.5], [6.43, 5.44, 0.64], [3.48, 8.32, 5.18], [5.86, 1.94, 7.72], [5.75, 8.17, 0.46], [10.33, 6.34, 5.36]], "O": [[2.36, 3.1, 10.25], [10.4, 9.98, 1.33], [4.27, 4.84, 9.9], [10.1, 2.8, 2.86], [2.51, 9.7, 7.08], [0.94, 4.98, 9.1], [9.19, 1.28, 5.04], [0.75, 8.52, 5.69], [5.02, 0.14, 5.91], [8.83, 3.94, 4.76], [7.84, 3.22, 9.69], [2.2, 6.49, 6.52], [4.54, 5.82, 5.48], [4.74, 2.52, 0.43], [7.13, 5.83, 5.69], [5.15, 6.92, 9.0], [3.12, 0.85, 1.82], [4.77, 2.3, 3.12], [4.5, 9.89, 3.4], [2.3, 9.0, 2.0], [8.42, 2.24, 7.33], [2.61, 6.09, 3.75], [0.99, 7.67, 0.57], [3.38, 4.15, 1.88], [10.3, 0.26, 7.07], [5.82, 0.59, 1.47], [0.06, 7.96, 3.07], [0.95, 5.04, 1.97], [6.76, 4.54, 7.86]], "Si": [[10.01, 4.66, 5.67], [0.71, 7.11, 6.67], [5.87, 5.06, 5.03], [8.96, 2.5, 3.99], [10.11, 5.63, 8.56], [6.07, 3.01, 3.72], [7.17, 5.53, 2.22], [7.72, 5.74, 7.19], [2.56, 5.5, 2.22], [3.01, 9.9, 8.64], [4.57, 1.54, 1.7], [2.63, 7.91, 0.56], [0.52, 0.83, 8.47], [2.94, 10.28, 3.01], [8.8, 7.65, 8.98], [0.99, 3.4, 9.55], [4.77, 2.58, 6.54], [4.99, 6.22, 10.52], [10.2, 4.01, 1.75], [7.47, 8.44, 3.69], [3.2, 6.65, 5.19], [4.83, 9.33, 4.89], [7.89, 4.88, 0.0], [10.15, 7.8, 4.59], [7.22, 8.38, 1.18], [9.05, 2.11, 10.36], [7.27, 0.73, 2.16], [9.24, 10.25, 0.21], [3.69, 3.72, 0.32], [7.19, 2.97, 8.06], [2.2, 9.45, 5.53], [7.57, 8.64, 6.22], [0.65, 8.69, 1.79], [5.89, 0.22, 7.35], [8.86, 0.85, 6.58], [5.0, 8.49, 9.51], [1.64, 2.98, 6.73]]}}, "density": {"method": "The volume that VASP's r²SCAN+rVV10 gave after the learned potential's quench.", "known_error": "It was 4% from the measured density (root mean square) in 45 oxide glasses and dense films.", "g_per_cm3": 2.74}, "thermal_conductivity": {"method": "Calculated by the harmonic theory of Allen and Feldman, in r²SCAN+rVV10 without spin, by our plane-wave PAW DFT code. That relaxed the cell's atoms again at its volume, to 0.003 eV/Å, and found its force constants by perturbation theory, at 500 eV and Γ. They were interpolated to 4×4×4 wavevectors, with the long-ranged forces of the Born charges. A mode's diffusivity sums its couplings to the others by the heat flux, and we gave that sum's delta function a Gaussian's standard deviation of 1.8 meV, which is four spacings of the lower half of the modes. The modes have Bose–Einstein statistics, and the structure is frozen at every temperature. Anharmonicity, the long free paths of sound waves, any electrons' heat and a film's interfaces are left out.", "known_error": "It usually reads low, and it failed its check on films. For about 55 bulk oxide glasses at room temperature, it gave a median 0.8 of the measured value, and 0.65 to 1.1 for eight in ten. About a quarter of those were measured as diffusivities, which we multiplied by our own heat capacities. For 19 oxide and nitride films the median was 0.8 too, but that range was 0.5 to 1.6, and it predicted the changes between one laboratory's films no better than assuming none. In–Zn and In–Ga–Zn oxides read 0.45 to 0.75, and no oxide of Hf or Zr could be checked. Other temperatures are nearly unchecked, and the cold values can be much lower still, as Si₃N₄'s was at 100 K.", "at_300_k_w_per_m_k": 1.15, "along_x_y_and_z_at_300_k_w_per_m_k": [1.15, 1.07, 1.24], "by_temperature_w_per_m_k": {"100 K": 0.458, "150 K": 0.709, "200 K": 0.899, "250 K": 1.04, "300 K": 1.15, "400 K": 1.3, "500 K": 1.39, "600 K": 1.45}}, "dielectric_response": {"method": "Perturbation theory in r²SCAN+rVV10 by our DFT code, on a shifted 2×2×2 mesh, with the ions' part from the harmonic modes at Γ. One soft mode can dominate that part in a cell.", "known_error": "These weren't themselves checked against measurements. In 356 oxide cells both constants were a median 2% above those of a method in VASP, whose static constant erred by about 25% against measured oxides. That one was 1.6 to 1.8 times too high for five of nine films with much La or Zr, and only 0.4 to 0.6 of the four highest measured constants, those of Nb₂O₅, SrTa₂O₆, LaLuO₃ and a bismuth borate.", "electronic_dielectric_constant": 3.17, "static_dielectric_constant": 6.57, "mean_born_charges_e": {"N": -2.21, "O": -1.83, "Si": 3.23}}, "run_times": ["r²SCAN+rVV10 relaxation, perturbation theory with a field and Allen–Feldman sums in our DFT code (96 atoms): 337 s on 16 vCPUs (AMD EPYC)."]}